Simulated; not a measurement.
{"formula": "Ca2OTe", "space_group": "P4/nmm", "property": "electronic permittivity and Born charges", "method": {"name": "HSE06 perturbation theory, with the ions held, on the structure from r²SCAN", "program": "dft", "known_error": "In our tests of HSE06 on 19 crystals without moments, the electronic permittivity was typically 2% from the measured one, and at worst 35% too low."}, "notes": ["The indices and the reflectance, at normal incidence, hold well below the gap and above the vibrations, and the polarisability is by Clausius and Mossotti's relation. A single permittivity is a mean over directions, and the single index and the reflectance follow from the mean electronic permittivity. The principal indices are listed lowest first, and the birefringence is their spread.", "Tensors have x along a and y in the plane of a and b, and a Born tensor is that of the atom at its site's listed position, with a row for each direction of the field. An element's sites are numbered in the structure's order.", "The structure's stability wasn't tested in HSE06.", "The values leave out spin–orbit coupling.", "The remaining notes are on the crystal's structure and ground state.", "The gap in r²SCAN is typically 20 to 30% too narrow, by our tests.", "With spin–orbit coupling a gap in r²SCAN is usually too narrow, so it needn't be nearer the real one than the gap without."], "values": {"electronic_permittivity": 4.98, "refractive_index": 2.23, "principal_refractive_indices": [2.159, 2.266, 2.266], "birefringence": 0.107, "reflectance_below_the_gap": 0.145, "electronic_polarisability_Å3_per_formula_unit": 12.5, "electronic_permittivity_tensor": [[5.13, 0, 0], [0, 5.13, 0], [0, 0, 4.66]], "born_charges_e": [{"site": "Ca1", "mean": 2.67, "tensor": [[2.58, 0, 0], [0, 2.58, 0], [0, 0, 2.85]]}, {"site": "Ca2", "mean": 2.27, "tensor": [[2.39, 0, 0], [0, 2.39, 0], [0, 0, 2.04]]}, {"site": "O", "mean": -2.78, "tensor": [[-2.6, 0, 0], [0, -2.6, 0], [0, 0, -3.15]]}, {"site": "Te", "mean": -2.16, "tensor": [[-2.36, 0, 0], [0, -2.36, 0], [0, 0, -1.74]]}]}, "structure": {"origin_choice": 2, "cell": {"a": 4.505, "c": 9.035}, "sites": [["Ca", "2a", 0.75, 0.25, 0], ["Ca", "2c", 0.25, 0.25, 0.3246], ["O", "2c", 0.25, 0.25, 0.0776], ["Te", "2c", 0.25, 0.25, 0.6859]], "relaxed_in": "r²SCAN", "starting_structure": "a guess, made by putting other elements into another crystal's structure, and relaxing or resizing it with learned potentials"}, "ground_state": {"method": "r²SCAN", "program": "dft", "energy_above_hull_meV_per_atom": 26, "magnetic_order": "none"}, "run_times": {"this_property": ["HSE06 single point (8 atoms, 32 k-points): 8 s on 16 vCPUs (AMD EPYC).", "HSE06 DFPT permittivity and Born charges with their ground state (8 atoms, 32 k-points, 256-point k-mesh for the field's response in a reduced basis, 400-point k-mesh for the sum of the electric susceptibility, 18-point k-mesh for the exact exchange in that response): 10 min on 16 vCPUs (Intel Xeon).", "Together these used 2.8 vCPU-hours."]}}